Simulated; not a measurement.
{"formula": "C16H24N6O10", "space_group": "P-1", "property": "refractive index and optical absorption", "method": {"name": "r²SCAN+rVV10 by independent particles, moved to HSE06's gap, without excitons, local fields, phonons or spin–orbit coupling", "program": "dft", "known_error": "In our tests on three crystals of molecules or rare-gas atoms the refractive index was 6 to 9% too high, partly because their relaxed cells are denser than the measured ones."}, "notes": ["Local fields, which are strong in a molecule or a molecular ion, would lower the index most along its bonds, and can halve the birefringence, though they hardly changed a carbonate's.", "The onsets rest on HSE06's gap, which is too narrow in such crystals, and leave out excitons, which lower a real edge and so take back much of that error, or reverse it. In our two tests, that gap lay 0.3 and 0.4 eV above the measured edge of absorption.", "Coordinates of k are in the reciprocal axes of the conventional cell."], "caution": "The crystal's structure or ground state is in some doubt; see the notes after the results.", "structure": {"cell": {"a": 6.383, "b": 7.017, "c": 10.996, "alpha": 77.94, "beta": 77.53, "gamma": 89.76}, "sites": [["C", "2i", 0.0202, 0.4437, 0.0629], ["C", "2i", 0.1881, 0.282, 0.571], ["C", "2i", 0.2012, 0.4781, 0.5761], ["C", "2i", 0.2499, 0.216, 0.4595], ["C", "2i", 0.282, 0.6084, 0.4631], ["C", "2i", 0.3317, 0.3494, 0.3444], ["C", "2i", 0.3492, 0.5502, 0.3472], ["C", "2i", 0.4469, 0.7027, 0.2318], ["H", "2i", -0.0353, 0.1715, 0.0288], ["H", "2i", 0.1271, 0.5733, 0.863], ["H", "2i", 0.1445, 0.5168, 0.093], ["H", "2i", 0.1166, 0.1699, 0.1338], ["H", "2i", 0.1484, 0.525, 0.6648], ["H", "2i", 0.2299, 0.2534, 0.9799], ["H", "2i", 0.2344, 0.0625, 0.46], ["H", "2i", 0.2993, 0.7618, 0.4626], ["H", "2i", 0.3811, 0.829, 0.0199], ["H", "2i", 0.3836, 0.9864, 0.8932], ["H", "2i", 0.415, 0.1364, 0.2451], ["H", "2i", 0.4746, 0.3763, 0.1592], ["O", "2i", 0.046, 0.1987, 0.7874], ["O", "2i", 0.0849, 0.967, 0.6831], ["O", "2i", 0.2894, 0.9075, 0.9704], ["O", "2i", 0.465, 0.8749, 0.2456], ["O", "2i", 0.49, 0.3478, 0.8748], ["N", "2i", 0.1016, 0.14, 0.6881], ["N", "2i", 0.0895, 0.2467, 0.0491], ["N", "2i", 0.3882, 0.2807, 0.2354]], "relaxed_in": "r²SCAN+rVV10", "starting_structure": "a measured one from the Crystallography Open Database"}, "values": {"refractive_index_at_long_wavelengths": 1.82, "electronic_permittivity": 3.31, "refractive_index_at_589_nm": 2.1, "refractive_index_at_589_nm_by_polarisation": {"at 18° from a": 1.58, "at 19° from c": 2.04, "at 22° from b": 2.55}, "birefringence_at_long_wavelengths": 0.431, "birefringence_at_589_nm": 0.974, "abbe_number": null, "onset_of_direct_absorption_at_1_per_μm_eV": 2.16, "onset_above_band_gap_eV": 0.03, "onset_of_direct_absorption_at_10_per_μm_eV": 2.35, "direct_absorption_at_589_nm_per_μm": 0, "efficiency_of_an_ideal_solar_cell_0.5_μm_thick_by_direct_absorption_percent": 15.1}, "ground_state": {"method": "r²SCAN+rVV10", "program": "dft", "energy_above_hull_meV_per_atom": 254, "magnetic_order": "none"}, "notes_on_the_results": {"notes": ["Every transition is moved up by 0.77 eV, which makes the least direct gap 2.16 eV, as in HSE06. The band gap in HSE06 is 2.14 eV, and without phonons nothing is absorbed between the two.", "The transition across r²SCAN+rVV10's least direct gap, at the zone-boundary point k = (0, 0.5, 0), is weak: its Kane energy 2|p|²/m is 0.13 eV, as a mean over polarisations. The first transition at that point whose mean Kane energy is 1 eV or more lies 2.88 eV higher.", "Some polarisation reaches 1 per μm at 2.16 eV, and each has done so by 3.78 eV. But they don't all reach it at once until 4.21 eV.", "Up to 9 eV, the mean ε₂, smoothed by 0.1 eV, has 7 peaks, of which the lowest in energy and the most prominent are 1.5 at 2.4 eV, 2.1 at 3.8 eV, 4.4 at 5.3 eV and 2.7 at 6.7 eV.", "The mean index doesn't rise from 656 nm to 486, where it is 1.95 and 1.62, so it has no Abbe number.", "Sunlight (AM1.5G) offers 11.8 mA/cm² above the band gap of 2.14 eV, of which a film 500 nm thick on a mirror, with no reflection at its front, absorbs 9.0. With only the radiative loss of a perfect absorber with that gap, a film's efficiency would be 15.1%.", "The remaining notes are on the crystal's structure and ground state.", "Its volume ends 6% smaller than in the measured structure from which it began. The calculation leaves out thermal and zero-point expansion.", "In our tests on crystals of molecules, so narrow a gap in r²SCAN+rVV10 was typically 25 to 40% narrower than HSE06's, which may itself be too narrow."]}, "run_times": {"this_property": ["HSE06 single point with band energies (56 atoms, 36 k-points, bands at 4 k-points): 63 s on 32 vCPUs (Intel Xeon).", "r²SCAN+rVV10 single point with independent-particle optics (56 atoms, 40 k-points, 20-point k-mesh for the optics, 212 bands, k·p interpolation between the k-points): 40 s on 16 vCPUs (Intel Xeon).", "r²SCAN+rVV10 single point with independent-particle optics (56 atoms, 40 k-points, 1 k-point for the optics, 66 empty bands): 30 s on 16 vCPUs (Intel Xeon).", "Together these used 52 vCPU-minutes."]}}